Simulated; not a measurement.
{"formula": "C15H13BrN2", "space_group": "P-1", "property": "relaxed structure and formation energy", "method": {"name": "r²SCAN+rVV10", "program": "dft", "known_error": "On molecular and organic crystals with hydrogen in our tests, none with a Hubbard U, it put 14 formation energies 0.1 eV per atom below their measured enthalpies, and made volumes 5% too small, on average. Its competing phases and elements may have used any of our builds. Put on one zero, their energies agreed within 0.13 meV per atom in nine of ten, but about one magnetic run in fifty ended in another state."}, "notes": ["The hull is built from a list of measured and predicted phases of these elements, in the same method. Most of those were relaxed by a learned potential and then loosely by DFT, which in a few left the potential's cell as it was.", "The formation energy leaves out zero-point energy, which matters with so much hydrogen.", "The cohesive energy is relative to free atoms, and not to free molecules.", "An organic compound can lie far above the hull and still keep, since its bonds change only over high barriers.", "The groups are judged by their atoms' distances, and leave out bonds to metals.", "A label such as C1 counts that element's sites, in the structure's order.", "The formation energy is relative to graphite, H₂ molecules, N₂ molecules and solid Br₂.", "Our list of phases has no other structure of this formula, so none was compared.", "In a crystal of molecules, the gap in r²SCAN+rVV10 was typically 35 to 45% narrower than by G₀W₀ in our tests."], "values": {"formation_energy_eV_per_atom": -0.019, "energy_above_hull_meV_per_atom": 206, "cohesive_energy_eV_per_atom": 5.09, "band_gap_eV": 3.27, "gap_is_direct": true, "least_direct_gap_eV": 3.27, "density_g_per_cm3": 1.66, "volume_Å3_per_atom": 9.75, "magnetic_order": "none", "covalent_groups_of_non_metals_per_formula_unit": {"C15H13BrN2": 1}, "dimensions_of_bonding": 0, "is_polar": false, "nearest_neighbours_Å": {"C–H": 1.08, "C–N": 1.32, "C–C": 1.39, "C–Br": 1.91}, "neighbours": {"C1": "3 H at 1.09 Å and 1 C at 1.52 Å", "C2, C3, C8, C10, C12, C13, C14 and C15": "1 H at 1.08 to 1.09 Å and 2 C at 1.39 to 1.40 Å (C–C–C 117 to 122°)", "C4": "2 H at 1.09 Å (107° apart), 1 N at 1.46 Å and 1 C at 1.52 Å (N–C–C 112°)", "C5": "2 C at 1.39 Å (122° apart) and 1 Br at 1.91 Å", "C6": "3 C (2 at 1.40 and 1 at 1.46 Å)", "C7": "2 N at 1.32 and 1.38 Å and 1 C at 1.46 Å", "C9 and C11": "1 N at 1.37 to 1.38 Å and 2 C at 1.39 to 1.41 Å", "H1, H2, H3, H4, H5, H6, H7, H8, H9, H10, H11, H12 and H13": "1 C at 1.08 to 1.09 Å", "N1": "3 C (2 at 1.38 and 1 at 1.46 Å)", "N2": "2 C at 1.32 and 1.37 Å (105° apart)", "Br": "1 C at 1.91 Å"}, "lowest_mixture_of_other_formulas": [{"formula": "C", "share_of_atoms": 0.435}, {"formula": "CH4", "space_group": "I-43m", "share_of_atoms": 0.242, "formation_energy_eV_per_atom": -0.258, "structure_is_from": "the Materials Project"}, {"formula": "NH4Br", "space_group": "P-43m", "share_of_atoms": 0.194, "formation_energy_eV_per_atom": -0.6, "structure_is_from": "the Materials Project"}, {"formula": "NH3", "space_group": "P2_13", "share_of_atoms": 0.129, "formation_energy_eV_per_atom": -0.365, "structure_is_from": "the Materials Project"}], "energy_above_that_mixture_meV_per_atom": 206}, "structure": {"cell": {"a": 8.887, "b": 9.065, "c": 9.06, "alpha": 72.43, "beta": 77.03, "gamma": 60.71}, "sites": [["C", "2i", -0.0003, 0.3431, 0.3643], ["C", "2i", 0.0672, 0.8607, 0.1757], ["C", "2i", 0.1009, 0.9299, 0.2747], ["C", "2i", 0.1874, 0.2172, 0.3271], ["C", "2i", 0.1871, 0.6973, 0.1522], ["C", "2i", 0.2522, 0.8357, 0.351], ["C", "2i", 0.2853, 0.8965, 0.4667], ["C", "2i", 0.288, 0.2001, 0.6418], ["C", "2i", 0.2956, 0.0669, 0.5898], ["C", "2i", 0.3283, 0.1595, 0.7932], ["C", "2i", 0.3505, 0.8958, 0.6808], ["C", "2i", 0.3379, 0.6, 0.2274], ["C", "2i", 0.376, -0.0084, 0.8876], ["C", "2i", 0.3908, 0.8578, 0.8323], ["C", "2i", 0.3693, 0.6698, 0.3269], ["H", "2i", 0.0518, 0.0671, 0.8805], ["H", "2i", 0.0358, 0.5359, 0.7242], ["H", "2i", -0.0173, 0.3723, 0.4772], ["H", "2i", 0.0044, 0.056, 0.2952], ["H", "2i", 0.0898, 0.7081, 0.6323], ["H", "2i", 0.2044, 0.1738, 0.2219], ["H", "2i", 0.251, 0.3296, 0.5691], ["H", "2i", 0.2709, 0.2798, 0.3069], ["H", "2i", 0.3211, 0.2598, 0.8402], ["H", "2i", 0.3998, -0.0342, 1.007], ["H", "2i", 0.4283, 0.7292, 0.9066], ["H", "2i", 0.4313, 0.4721, 0.2102], ["H", "2i", 0.4866, 0.5945, 0.386], ["N", "2i", 0.2531, 0.0645, 0.4537], ["N", "2i", 0.3456, 0.7919, 0.6003], ["Br", "2i", 0.1469, 0.6075, 0.0079]], "relaxed_in": "r²SCAN+rVV10", "before_relaxation": {"source": "a measured one from the Crystallography Open Database", "space_group": "P-1", "cell": {"a": 9.078, "b": 9.148, "c": 9.275, "alpha": 76.72, "beta": 78.44, "gamma": 61.05}, "sites": [["C", "2i", 0.0228, 0.3301, 0.3579], ["C", "2i", 0.0905, 0.8382, 0.1763], ["C", "2i", 0.1136, 0.9121, 0.278], ["C", "2i", 0.2036, 0.1962, 0.3327], ["C", "2i", 0.206, 0.6771, 0.1544], ["C", "2i", 0.2538, 0.8272, 0.3568], ["C", "2i", 0.2794, 0.895, 0.4728], ["C", "2i", 0.2856, 0.2057, 0.6407], ["C", "2i", 0.2897, 0.0699, 0.5928], ["C", "2i", 0.3192, 0.1794, 0.7856], ["C", "2i", 0.3318, 0.9129, 0.6804], ["C", "2i", 0.3457, 0.5881, 0.233], ["C", "2i", 0.3563, 0.0237, 0.876], ["C", "2i", 0.3663, 0.8882, 0.8275], ["C", "2i", 0.368, 0.6632, 0.3333], ["H", "2i", 0.0034, 0.1023, 0.8773], ["H", "2i", 0.0041, 0.5827, 0.7274], ["H", "2i", 0.0095, 0.3781, 0.4444], ["H", "2i", 0.0335, 0.0209, 0.2939], ["H", "2i", 0.0519, 0.7198, 0.6271], ["H", "2i", 0.2169, 0.1505, 0.2436], ["H", "2i", 0.2616, 0.3083, 0.5784], ["H", "2i", 0.2782, 0.248, 0.3158], ["H", "2i", 0.3172, 0.2662, 0.8234], ["H", "2i", 0.3752, 0.0112, 0.9741], ["H", "2i", 0.3946, 0.7847, 0.8892], ["H", "2i", 0.4239, 0.4783, 0.2182], ["H", "2i", 0.4618, 0.6028, 0.3869], ["N", "2i", 0.2547, 0.057, 0.4588], ["N", "2i", 0.3274, 0.8039, 0.603], ["Br", "2i", 0.1768, 0.577, 0.0133]]}}, "measured": ["Measured at an unlisted temperature: a = 9.078 Å, b = 9.148 Å, c = 9.275 Å, α = 76.72°, β = 78.44° and γ = 61.05° (Dong and Cheng, Acta Crystallographica E, 2011; COD 2229258). The relaxed volume is 7.4% smaller. In the measured cell, the relaxed fractional coordinates put every atom but H within 0.29 Å of its measured place, and every H within 0.46 Å. A measured place of H is often rough, above all where it was found with X-rays, which hardly see H and put it too near the atom that it is bonded to."], "notes_on_the_results": {"notes": ["DFT reaches this structure both by itself and after a learned potential has taken the relaxation's first steps. No distortion of lower symmetry was looked for, except any that an order of spins or orbitals brings, so the crystal may be unstable against one.", "Its volume ends 7% smaller than in the measured structure from which it began. The calculation leaves out thermal and zero-point expansion.", "The strongest bonds, judged by their lengths, form separate C₁₅H₁₃N₂Br groups, and the shortest contact between those is H–H at 2.09 Å. Between atoms other than H it is C–C at 3.32 Å.", "No moments survive from a start with parallel spins.", "The band gap is direct, at a point near k = (0.25, 0, 0.5). The valence bands are as high at the zone-boundary point k = (0, 0.5, 0.5), to within 0.01 eV. Here k is in the reciprocal axes of the conventional cell."]}, "run_times": {"relaxation_and_ground_state": ["The learned potential PET-MAD, first guess at the structure, which DFT may not use (62 atoms): 67 s on 4 vCPUs (AMD EPYC).", "r²SCAN+rVV10 single point, 2 runs (62 atoms, 18 k-points, spin-polarised): 14 s each on 16 vCPUs (AMD EPYC).", "r²SCAN+rVV10 relaxation, 5 runs (62 atoms): from 20 s (12 k-points, 11 steps) to 46 s (3×3×3 k-mesh, 2 steps) on 16 vCPUs, summing to 2.7 min.", "r²SCAN+rVV10 single point with band energies, 2 runs (62 atoms, 3×3×3 k-mesh): 19 s (bands at 24 k-points) and 25 s (bands at 93 k-points) on 16 vCPUs (AMD EPYC).", "Together these used 67 vCPU-minutes."]}}